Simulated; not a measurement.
{"formula": "Ag2Ti4O9", "space_group": "C2/m", "property": "quasiparticle band gap", "method": {"name": "G₀W₀ from r²SCAN with the DFT code's correction for the incomplete basis, without phonons or spin–orbit coupling, but for the values that name the coupling", "program": "The DFT code, with the basis correction from", "known_error": "In our tests on 28 compounds of Ti, V or Cr, G₀W₀ from r²SCAN with the basis correction and the self-energy's diagonal alone missed 9 measured band gaps by 0.3 eV on average (by 6% in the median) and by 0.9 at worst, and was too wide in 7 and too narrow in 2. It lay from 0.27 eV below to 2.61 eV above the 19 measured optical gaps, which excitons can lower, and differed from them by 32% in the median. Spin–orbit coupling was included in 24 of those tests."}, "notes": ["For the gap with spin–orbit coupling, each band edge is moved as the coupling moves it in r²SCAN.", "Excitons absorb light below this gap: by some tens of meV in a covalent semiconductor, by up to several tenths of an eV in an oxide, and by 1 to 4 eV where molecular ions or separate groups, such as NO₂⁻ or VO₄³⁻, hold them.", "Coordinates of k are in the reciprocal axes of the conventional cell."], "caution": "Some of these results are doubtful; see the notes after them.", "structure": {"cell": {"a": 17.558, "b": 3.721, "c": 12.132, "beta": 110.05}, "sites": [["Ag", "4i", 0.0187, 0, 0.38], ["Ag", "4i", 0.0599, 0, 0.1582], ["Ti", "4i", 0.2564, 0, 0.8363], ["Ti", "4i", 0.3017, 0, 0.6085], ["Ti", "4i", 0.3454, 0, 0.3818], ["Ti", "4i", 0.3854, 0, 0.1441], ["O", "4i", 0.144, 0, 0.8439], ["O", "4i", 0.1873, 0, 0.6333], ["O", "4i", 0.229, 0, 0.421], ["O", "4i", 0.2708, 0, 0.2058], ["O", "4i", 0.3189, 0, 0.9815], ["O", "4i", 0.3437, 0, 0.7662], ["O", "4i", 0.3881, 0, 0.5505], ["O", "4i", 0.4306, 0, 0.3348], ["O", "4i", 0.4813, 0, 0.136]], "relaxed_in": "r²SCAN", "starting_structure": "a calculated one from the Materials Cloud three-dimensional crystals database, as copied in the data set Massive Atomic Diversity"}, "values": {"band_gap_eV": 3.64, "gap_type": "indirect, but nearly direct", "valence_top_at": "Γ", "conduction_bottom_at": "zone-boundary point k = (1, 0, 0)", "least_direct_gap_eV": 3.65, "least_direct_gap_at": "Γ", "numerical_error_eV": 0.25, "quasiparticle_weight_at_valence_top": 0.74, "quasiparticle_weight_at_conduction_bottom": 0.73, "gap_between_the_same_states_in_r²SCAN_eV": 1.96, "gap_between_the_same_states_with_bare_exchange_eV": 14.6, "band_gap_with_spin_orbit_eV": 3.62, "least_direct_gap_with_spin_orbit_eV": 3.64}, "ground_state": {"method": "r²SCAN", "program": "dft", "energy_above_hull_meV_per_atom": 20, "band_gap_eV": 1.96, "magnetic_order": "none"}, "notes_on_the_results": {"notes": ["Other k-points, in another valley or along a flat band, lie so near an edge in energy that whether the gap is direct is too close to tell. Taken at face value, the valence band is about as high at the zone-boundary point k = (0, 0, 0.5) as at Γ, and the conduction band is about as high at the zone-boundary point k = (1, 0, −0.5) as at the zone-boundary point k = (1, 0, 0).", "In r²SCAN the valence-band top is at the zone-boundary point k = (0, 0, 0.5), where G₀W₀'s band is too near its own top to tell which is higher.", "On 20 k-points, with the screening and the empty bands cut off at 100 eV, G₀W₀'s gap is an unconverged 3.54 eV between the final edge states. Extrapolating the mesh, from 10 and 20 points, changes that by 0.00 eV. The DFT code's own correction for the incomplete basis, taken from two further runs on that finer mesh, one without it and one with it and with the program's own choice of bands and screening cutoff, changes it by +0.09 eV. The numerical error is about ±0.25 eV, mostly from the basis. The basis's share of that error isn't measured for this crystal, but is taken as 40% of the correction, and at least 0.25 eV.", "The compact d levels of Ag and Ti converge very slowly with the basis in GW, so where they form a band edge, the gap rests on the DFT code's correction for that basis, and may be off by a few tenths of an eV. Its accuracy isn't established for Ti, where the error may be larger.", "Spin–orbit coupling changes r²SCAN's gap by under 0.02 eV.", "As is usual, this G₀W₀ takes only the self-energy's diagonal, and linearises the quasiparticle equation. The weights Z are from the runs without the basis correction.", "The DFT code gives the quasiparticle levels and their correction for the basis, and our own scripts extrapolate them in k-points and interpolate them onto a denser mesh of k-points."]}, "run_times": {"this_property": ["G₀W₀@r²SCAN quasiparticle energies with their ground state, 2 runs (30 atoms, 985 bands, 100 eV screening cutoff): 34 s (10 k-points) and 68 s (20 k-points) on 16 vCPUs (AMD EPYC).", "r²SCAN single point with band energies (30 atoms, 36 k-points, bands at 9 k-points): 7 s on 16 vCPUs (AMD EPYC).", "G₀W₀@r²SCAN quasiparticle energies without the basis correction, with their ground state (30 atoms, 20 k-points, 985 bands, 100 eV screening cutoff): 4.4 min on 4 vCPUs (Intel Xeon).", "G₀W₀@r²SCAN quasiparticle energies with the basis correction, with their ground state (30 atoms, 20 k-points, 663 bands, 100 eV screening cutoff): 3.9 min on 4 vCPUs (Intel Xeon).", "r²SCAN+SOC single point with band energies (30 atoms, 36 k-points, with a search for the band edges over many further k-points): 36 s on 16 vCPUs (AMD EPYC).", "Together these used 72 vCPU-minutes."]}}